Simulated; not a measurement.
{"film": "amorphous In–Zn oxide (In:Zn = 5:1)", "defect": "one added H", "method": "Plane-wave PAW DFT in VASP 6.6.1, with the potentials In_d, Ga_d_GW, Zn, O and H, at 450 eV, in a periodic amorphous cell of about 72 metal atoms, made self-consistent at the one k-point (¼, ¼, ¼). Each run begins with a rough one in PBEsol, which in a charged cell gives a BRMIX warning, as it starts from neutral atoms. Every run is a single point at a structure that r²SCAN relaxed in our DFT code, in a cell that a learned potential had quenched. A defect's structure is a minimum from a search about one site. It needn't be the lowest there, nor its charge the stable one. The cell has one defect for about 100 O, and a uniform background cancels any charge. Its O are matched to the perfect film's by the least movement, which also names any vacant site, and a distance from the defect is from the nearest of that site and its H. r²SCAN and LAK are meta-GGAs, and HSE06 is a screened hybrid. A quadrupole coupling, as NMR sees it, is C_Q = eQV_zz/h, where V_zz is the largest principal value in size of the electric field gradient at the nucleus, with the atoms at rest and no spin. η is that tensor's asymmetry, from 0 to 1, and near 1 the sign of C_Q means little. Q is 2.85783 for ²H, −25.58 for ¹⁷O, 772 for ¹¹⁵In, 107 for ⁷¹Ga and 122 for ⁶⁷Zn, in mb (Pyykkö, Mol. Phys. 116, 1328, 2018), the last good to 8%. The cores are frozen, so their polarisation is left out. The atoms described are any H, any hydroxyl's O, the nearest metal to any H on metal and, where electrons are trapped, the nearby metal or pair of metals whose spheres gain most s electrons in r²SCAN. Beside an H, those must also match the metals that hold the electrons in our DFT code. If that leaves no O or no metal, the most changed one is added, which is that within 4 Å whose 1s level the defect moves most, up or down. In, Ga and Zn count as bonded to O within 2.65, 2.35 and 2.5 Å, and to H within 2.45, 2.2 and 2.25, and H to O within 1.3.", "film's_making": "The film is modelled by 7 cubic, periodic and stoichiometric cells of 174 atoms, with no surface and no hydrogen of their own. A learned potential cooled each from a melt, at 30 K/ps from 1,900 to 700 K, at no pressure. Most compositions were cooled more slowly, but those like this one then tend to crystallise. 1 more of this film's cells was dropped for beginning to crystallise. r²SCAN relaxed the cells to zero pressure, though a cube keeps a shear stress of about 1 GPa, and aged them: it put a vacancy (neutral, and +2) or a proton at each O, or a hydride beside each metal atom, relaxed, undid that and relaxed again, and kept any form that was over 0.04 eV lower with no O–O or metal–metal bond. A wider search can still find lower ones. A sputtered or ALD film isn't made so, and its structure may differ.", "known_errors": "Against PySCF's r²SCAN with all electrons in 11 small molecules, the gradients at In, Ga and Zn were on average 10 to 12% too small with the usual potentials, and 2 to 4% with semicore ones, which free the next s and p shells. With either they were about 4% too small at O, and 3% too large at H. In four cells of amorphous InGaZnO₄, semicore potentials raised In's by 10%, Ga's by 9% and Zn's by 4%. No value here is corrected for that. In five defects' cells with the usual potentials, a cutoff of 600 eV or four k-points moved an element's in r²SCAN by under 1% on average. No larger cell was tried, and no second code has repeated a film.", "lab_check": "Against seven measured couplings of Zn, Ga and O in crystalline oxides and hydroxides, r²SCAN's median miss was 20%, which misses our bar of 15%, LAK's 20% and HSE06's 18%. r²SCAN's were 20 to 26% too small at three Ga, 43% at the one Zn, and up to 17% too large at three O. With semicore potentials, which we tried afterwards, its median miss was 18%. We found none at In or H, or in a film.", "series": "Quadrupole couplings: added H atoms in amorphous In–Zn oxide (In:Zn = 5:1)", "cell": {"name": "cell 1, site 108", "atoms_with_no_defect": "In60 Zn12 O102", "side_Å": 13.3, "film's_density_g/cm³": 6.63}, "charge": "−1", "hydrogen_is": "H on metal", "atoms_within_4_Å_of_the_defect_or_described_below,_by_their_numbers_in_this_cell,_xyz_in_Å": "H 174: 0.00 0.00 0.00; In 56: 1.49 1.02 0.25; O 96: -0.43 -2.18 1.33; In 38: -0.61 -2.40 -0.86; O 126: -0.45 -0.85 -2.46; In 33: -0.97 1.26 2.16; O 75: 0.98 0.58 2.46; O 108: -0.15 2.67 0.64; O 95: 1.97 1.31 -1.70; O 122: -2.62 0.84 0.99; O 78: 2.83 -0.64 0.57; O 114: -2.48 -1.56 -0.58; In 20: 1.55 -1.61 2.06; In 22: 0.31 1.08 -2.90; In 3: -2.90 0.46 -1.05; O 150: -1.57 2.08 -1.90; In 52: -2.61 -1.33 1.47; O 111: 1.28 -2.91 -1.46; O 102: 2.74 2.57 1.08", "about_this_form": ["This form came from a search for H on metal, which usually isn't the lowest at this charge: in r²SCAN a hydroxyl beside a metal–metal bond is often lower."], "nuclei": [{"nucleus": "²H of atom 174", "is": "an H on metal", "neighbours_(and_how_many_O_each_metal_has)": "In at 1.82 Å (5 O); nearest O at 2.59 and 2.65 Å", "C_Q_MHz": {"r²SCAN": 0.044, "LAK": 0.046, "HSE06": 0.045}, "η": {"r²SCAN": 0.11, "LAK": 0.11, "HSE06": 0.11}}, {"nucleus": "¹⁷O of atom 75", "is": "the most changed O within 4 Å", "neighbours_(and_how_many_O_each_metal_has)": "Zn at 1.98 Å (4 O), In at 2.09 Å (5 O), In at 2.30 Å (6 O), In at 2.31 Å (5 O)", "from_the_defect_Å": 2.71, "in_the_perfect_film": "Zn at 2.08 Å (4 O), In at 2.09 Å (5 O), In at 2.17 Å (5 O), In at 2.37 Å (6 O)", "moved_from_there_Å": 0.16, "in_the_perfect_film_in_r²SCAN": {"C_Q_MHz": 1.28, "η": 0.87}, "C_Q_MHz": {"r²SCAN": 3.31, "LAK": 3.04, "HSE06": 3.44}, "η": {"r²SCAN": 0.22, "LAK": 0.23, "HSE06": 0.26}}, {"nucleus": "¹¹⁵In of atom 56", "is": "the nearest metal to an H on metal", "neighbours": "O at 2.03, 2.15, 2.16, 2.31 and 2.36 Å; H at 1.82 Å; nearest metal Zn at 2.98 Å", "from_the_defect_Å": 1.82, "in_the_perfect_film": "O at 1.99, 2.10, 2.11, 2.17 and 2.28 Å; nearest metal Zn at 2.92 Å", "moved_from_there_Å": 0.2, "in_the_perfect_film_in_r²SCAN": {"C_Q_MHz": 290, "η": 0.93}, "C_Q_MHz": {"r²SCAN": 217, "LAK": 216, "HSE06": 228}, "η": {"r²SCAN": 0.61, "LAK": 0.63, "HSE06": 0.61}}], "other_atoms_within_4_Å": {"columns": "the atom (and its neighbours), its distance from the defect in Å, C_Q in MHz in the perfect film in r²SCAN, the same here in r²SCAN, LAK and HSE06, and η here in r²SCAN", "rows": ["O 96 (In4) 2.59 -2.53 -2.46 -2.34 -2.60 0.74", "In 38 (6 O) 2.62 -259 -312 -313 -327 0.74", "O 126 (In4, was In3) 2.65 4.24 -2.86 -2.71 -2.98 0.71", "In 33 (5 O) 2.68 342 306 303 323 0.43", "O 108 (In4) 2.75 2.93 3.70 3.49 3.92 0.48", "O 95 (In3) 2.92 5.14 4.70 4.27 4.97 0.55", "O 122 (In3) 2.92 -4.60 -4.34 -4.02 -4.57 0.41", "O 78 (In4) 2.96 -2.01 -1.84 -1.73 -2.00 0.16", "O 114 (In3, was In4) 2.98 2.87 3.43 3.23 3.57 0.56", "In 20 (6 O) 3.04 -204 -185 -182 -194 0.21", "In 22 (6 O) 3.11 208 233 231 245 0.57", "In 3 (5 O) 3.11 -266 -268 -267 -283 0.64", "O 150 (In4) 3.22 2.39 2.19 2.07 2.31 0.89", "In 52 (6 O) 3.28 336 340 338 356 0.63", "O 111 (In3Zn) 3.50 -1.97 1.89 1.73 -2.06 0.99", "O 102 (In3Zn) 3.91 -2.57 -2.66 -2.50 -2.86 0.51"]}, "run_times": ["r²SCAN ground state, with core levels and field gradients, in VASP, 2 runs (174 to 175 atoms): 608 to 740 s each on 16 vCPUs (AMD EPYC).", "LAK ground state, with core levels and field gradients, in VASP (175 atoms): 658 s on 16 vCPUs (Intel Xeon).", "HSE06 ground state, with core levels and field gradients, in VASP (175 atoms): 2,260 s on 16 vCPUs (Intel Xeon)."]}